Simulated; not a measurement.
{"formula": "Sr2PdSi", "space_group": "R3m", "property": "electric field gradients and quadrupole couplings", "method": {"name": "r²SCAN+rVV10", "program": "our DFT code", "known_error": "In our tests on 74 crystals, 83 quadrupole couplings of various elements lay typically 10% from the measured ones, and within 25% four times in five, though small ones can be far off."}, "notes": ["The gradients are for atoms at rest. Vzz is the tensor's principal value of largest size. A coupling is the size of eQVzz/h, for the isotope's tabulated quadrupole moment Q (Stone, IAEA, INDC(NDS)-0833, 2021). A site's number counts its element's sites in the structure's order.", "The gradient at Pd is what is left of large parts that cancel. In our repeats of gradients over 0.3 × 10²¹ V/m² that passed our other checks, our DFT code's and VASP's sizes differed by over a quarter at 3 of 36 sites of Pd and 12 of 55 of Pt."], "caution": "Some of these results are doubtful; see the notes after them.", "values": {"sites": {"Sr1": {"Vzz_1e21_V_per_m2": -1.15, "asymmetry": 0.0, "isotope": "87Sr", "quadrupole_coupling_size_MHz": 8.49, "highest_NQR_line_MHz": 1.41}, "Sr2": {"Vzz_1e21_V_per_m2": -0.93, "asymmetry": 0.0, "isotope": "87Sr", "quadrupole_coupling_size_MHz": 6.88, "highest_NQR_line_MHz": 1.15}, "Pd": {"Vzz_1e21_V_per_m2": 11.4, "asymmetry": 0.0, "Vzz_axis": "along c", "isotope": "105Pd", "quadrupole_coupling_size_MHz": 182, "highest_NQR_line_MHz": 54.6}, "Si": {"Vzz_1e21_V_per_m2": 0.81, "asymmetry": 0.0}}}, "structure": {"cell": {"a": 4.297, "c": 24.551}, "sites": [["Sr", "3a", 0, 0, 0], ["Sr", "3a", 0, 0, 0.1667], ["Pd", "3a", 0, 0, 0.4166], ["Si", "3a", 0, 0, 0.7501]], "relaxed_in": "r²SCAN+rVV10", "starting_structure": "a calculated one from the Alexandria database"}, "ground_state": {"method": "r²SCAN+rVV10", "program": "our DFT code", "energy_above_hull_meV_per_atom": 48, "magnetic_order": "none"}, "notes_on_the_results": {"notes": ["By Löwdin's projections, Pd's d orbitals hold 9.31 electrons, and dxy + dx²−y² − (dxz + dyz)/2 − dz² is −0.13, with z along the axis of Vzz. These counts move charge from anions to cations, so they compare only between sites with like neighbours, and to about 0.03 electron. A positive imbalance makes Vzz more positive, but uneven p orbitals, which aren't counted, often outweigh it.", "At Sr1, Sr2 and Si, a coarser mesh of k-points may change the gradient by up to a quarter, or by 0.04 × 10²¹ V/m² where it is small."]}, "run_times": {"this_property": ["Our DFT code, r²SCAN+rVV10 single point with electric field gradients, 2 runs (4 atoms): 11 s (3,200 k-points) and 23 s (8,788 k-points) on 16 vCPUs (AMD EPYC).", "Our DFT code, r²SCAN+rVV10 single point (4 atoms, 2,048 k-points): 39 s on 4 vCPUs (AMD EPYC).", "Together these used 12 vCPU-minutes."]}}